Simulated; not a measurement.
{"formula": "NbAu4Zn", "space_group": "P4/mmm", "property": "Bader charges", "method": {"name": "r²SCAN, with Bader's analysis of the density", "program": "our DFT code", "known_error": "In our tests on over 100 crystals, our DFT code's and VASP's mean charges of an element differed by 0.01 e in the median, and by about 0.3 e at most, in perchlorates, where our DFT code's match a calculation with all the electrons."}, "notes": ["Sites are numbered by element in the order of the structure's list, and are given only where an element's atoms differ by 0.05 e or more.", "A Bader charge is not an oxidation state: in a salt it's usually smaller, and in an alloy it also counts how the atoms share the space.", "Our own script averages the atoms' charges, and gives any maximum of the density on a bond between two like atoms of a non-metal or metalloid to those atoms.", "Electrons between the atoms, as in an electride, count as an atom's unless the density has a maximum there.", "The values leave out spin–orbit coupling."], "structure": {"cell": {"a": 2.955, "c": 11.591}, "sites": [["Nb", "1a", 0, 0, 0], ["Au", "2g", 0, 0, 0.3516], ["Au", "2h", 0.5, 0.5, 0.1689], ["Zn", "1d", 0.5, 0.5, 0.5]], "relaxed_in": "r²SCAN", "starting_structure": "a calculated one from the Alexandria database"}, "values": {"mean_charges_e": {"Nb": 1.19, "Au": -0.46, "Zn": 0.65}, "charges_of_unlike_sites_e": {"Au1": -0.35, "Au2": -0.57}, "mean_basin_volumes_Å3": {"Nb": 14.0, "Au": 19.1, "Zn": 10.9}}, "ground_state": {"method": "r²SCAN", "program": "our DFT code", "energy_above_hull_meV_per_atom": 9, "magnetic_order": "none"}, "run_times": {"this_property": ["Our DFT code, r²SCAN single point with Bader charges (6 atoms, 864 k-points): 18 s on 4 vCPUs (AMD EPYC)."]}}